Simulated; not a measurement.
{"formula": "LaMgIn3", "space_group": "I-4m2", "property": "electric field gradients and quadrupole couplings", "method": {"name": "r²SCAN", "program": "dft", "known_error": "In our tests on 74 crystals, 83 quadrupole couplings of various elements lay typically 10% from the measured ones, and within 25% four times in five, though small ones can be far off."}, "notes": ["The gradients are for atoms at rest. Vzz is the tensor's principal value of largest size. A coupling is the size of eQVzz/h, for the isotope's tabulated quadrupole moment Q (Stone, IAEA, INDC(NDS)-0833, 2021). A site's number counts its element's sites in the structure's order.", "Spin–orbit coupling is left out, which can move the gradients at and beside In. In our tests it moved some heavy elements' by next to nothing, and Bi's in Bi₂Se₃ by over half."], "caution": "Some of these results are doubtful; see the notes after them.", "structure": {"cell": {"a": 4.619, "c": 12.535}, "sites": [["La", "2a", 0, 0, 0], ["Mg", "2c", 0, 0.5, 0.25], ["In", "2d", 0, 0.5, 0.75], ["In", "4e", 0, 0, 0.3902]], "relaxed_in": "r²SCAN", "starting_structure": "a calculated one from the Open Quantum Materials Database"}, "values": {"sites": {"La": {"Vzz_1e21_V_per_m2": 6.15, "asymmetry": 0.0, "isotope": "139La", "quadrupole_coupling_size_MHz": 30.6, "highest_NQR_line_MHz": 6.57}, "Mg": {"Vzz_1e21_V_per_m2": -1.04, "asymmetry": 0.0, "isotope": "25Mg", "quadrupole_coupling_size_MHz": 4.99, "highest_NQR_line_MHz": 1.5}, "In1": {"Vzz_1e21_V_per_m2": -1.6, "asymmetry": 0.0, "Vzz_axis": "along c", "isotope": "115In", "quadrupole_coupling_size_MHz": 29.8, "highest_NQR_line_MHz": 4.97}, "In2": {"Vzz_1e21_V_per_m2": -6.6, "asymmetry": 0.03, "Vzz_axis": "at right angles to c", "isotope": "115In", "quadrupole_coupling_size_MHz": 123, "highest_NQR_line_MHz": 20.5}}}, "ground_state": {"method": "r²SCAN", "program": "dft", "energy_above_hull_meV_per_atom": 36, "magnetic_order": "none"}, "notes_on_the_results": {"notes": ["By Löwdin's projections, In1's p orbital along the axis of Vzz holds 0.77 electrons, and the two across it 0.82 each on average; In2's p orbital along the axis of Vzz holds 1.03 electrons, and the two across it 0.78 each on average. These counts move charge from anions to cations, so they compare only between sites with like neighbours, and to about 0.03 electron. In our tests such counts followed large changes of a gradient, but not always those of about 10%.", "At La and Mg, a coarser mesh of k-points may change the gradient by up to a quarter, or by 0.04 × 10²¹ V/m² where it is small."]}, "run_times": {"this_property": ["r²SCAN single point with electric field gradients, 2 runs (5 atoms): 26 s (1,600 k-points) and 39 s (3,087 k-points) on 4 vCPUs.", "r²SCAN single point (5 atoms, 800 k-points): 19 s on 4 vCPUs (AMD EPYC).", "Together these used 5.6 vCPU-minutes."]}}